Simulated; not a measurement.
{"formula": "Sr3Ce2ThP6", "space_group": "C2/m", "property": "relaxed structure and formation energy", "method": {"name": "r²SCAN+rVV10", "program": "our DFT code", "known_error": "On compounds with a large volume per atom in our tests, it missed measured formation enthalpies by 0.06 eV per atom and volumes by 1.7% on average. Its competing phases and elements may have used any of our builds. Put on one zero, their energies agreed within 0.13 meV per atom in nine of ten, but about one magnetic run in fifty ended in another state."}, "notes": ["A learned potential took the relaxation's first steps, and DFT finished it. No distortion of lower symmetry was looked for, except any that an order of spins or orbitals brings, so the crystal may be unstable against one.", "The values with spin–orbit coupling rest on a further run, with no atom moved. All the others leave it out. In our tests on ThN and ThTe, the coupling raised the formation energy by 0.01 eV per atom in our DFT code, but by 0.06 and 0.03 in VASP.", "The hull is built from a list of measured and predicted phases of these elements, in the same method. Most of those were relaxed by a learned potential and then loosely by DFT, which in a few left the potential's cell as it was.", "In our tests the cohesive energies of Th to Cm missed by up to 1 eV per atom.", "A label such as Sr1 counts that element's sites, in the structure's order.", "Our list of phases has no other structure of this formula, so none was compared.", "r²SCAN leaves the 4f electron of trivalent Ce at the Fermi level, which can make an insulator a metal. A partly filled 4f shell has several states in r²SCAN, and a calculation can end in one that is up to 0.1 eV per atom above the lowest.", "Thorium has no stable isotope, so this crystal is radioactive."], "caution": "Some of these results are doubtful; see the notes after them.", "structure": {"cell": {"a": 7.312, "b": 12.665, "c": 7.364, "beta": 109.33}, "sites": [["Sr", "2a", 0, 0, 0], ["Sr", "4g", 0, 0.3336, 0], ["Ce", "4h", 0, 0.1667, 0.5], ["Th", "2d", 0, 0.5, 0.5], ["P", "4i", 0.2365, 0, 0.7211], ["P", "8j", 0.2422, 0.3314, 0.7208]], "relaxed_in": "r²SCAN+rVV10", "before_relaxation": {"source": "a calculated one from the Alexandria database", "space_group": "C2/m", "cell": {"a": 7.339, "b": 12.71, "c": 7.383, "beta": 109.35}, "sites": [["Sr", "2a", 0, 0, 0], ["Sr", "4g", 0, 0.3335, 0], ["Ce", "4h", 0, 0.1667, 0.5], ["Th", "2d", 0, 0.5, 0.5], ["P", "4i", 0.2365, 0, 0.7198], ["P", "8j", 0.2416, 0.3316, 0.7196]]}}, "values": {"formation_energy_eV_per_atom": -1.543, "energy_above_hull_meV_per_atom": 1, "cohesive_energy_eV_per_atom": 5.06, "band_gap_eV": 0.83, "gap_is_direct": false, "least_direct_gap_eV": 0.88, "density_g_per_cm3": 4.96, "volume_Å3_per_atom": 26.81, "magnetic_order": "none", "formation_energy_with_spin_orbit_eV_per_atom": -1.547, "band_gap_with_spin_orbit_eV": 0.77, "least_direct_gap_with_spin_orbit_eV": 0.8, "dimensions_of_bonding": 3, "is_polar": false, "nearest_neighbours_Å": {"Ce–P": 2.87, "Th–P": 2.9, "Sr–P": 3.09}, "neighbours": {"Sr1": "6 P (2 at 3.09 and 4 at 3.13 Å) [SrP₆ octahedron, angles 85 to 95°]", "Sr2": "6 P (2 at 3.09, 2 at 3.12 and 2 at 3.13 Å) [SrP₆ octahedron, angles 85 to 95°]", "Ce": "6 P at 2.87 Å [CeP₆ octahedron, angles 85 to 94°]", "Th": "6 P (4 at 2.90 and 2 at 2.91 Å) [ThP₆ octahedron, angles 85 to 95°]", "P1": "2 Ce at 2.87 Å, 1 Th at 2.91 Å and 3 Sr (1 at 3.09 and 2 at 3.12 Å)", "P2": "2 Ce at 2.87 Å, 1 Th at 2.90 Å and 3 Sr (1 at 3.09 and 2 at 3.13 Å)"}, "lowest_mixture_of_other_formulas": [{"formula": "SrCeP2", "space_group": "R-3m", "share_of_atoms": 0.667, "formation_energy_eV_per_atom": -1.504, "structure_is_from": "Alexandria"}, {"formula": "SrThP2", "space_group": "R-3m", "share_of_atoms": 0.333, "formation_energy_eV_per_atom": -1.625, "structure_is_from": "Alexandria"}], "energy_above_that_mixture_meV_per_atom": 1}, "notes_on_the_results": {"notes": ["Through its 6 P, each Sr shares edges with 6 Sr, 4 Ce and 2 Th, and corners with 4 Ce and 2 Th. Through its 6 P, Ce shares edges with 6 Sr, 3 Ce and 3 Th, and corners with 6 Sr. Through its 6 P, Th shares edges with 6 Sr and 6 Ce, and corners with 6 Sr.", "The formation energy is relative to fcc Sr (ferromagnetic in r²SCAN+rVV10, unlike the real metal; the moments lower that metal by about 8 meV per Sr atom), fcc Ce, fcc Th and black P (measured enthalpies usually start from red P or else from white P, which lies higher).", "No moments survive from a start with parallel spins.", "The band gap is indirect, from Γ to a point near k = (0.2, 1, 0.4). The least direct gap lies at Γ. Here k is in the reciprocal axes of the conventional cell.", "At its size, the gap in r²SCAN+rVV10 is typically 20 to 40% too narrow, by our tests, and can be under half the real one.", "Its Ce comes out tetravalent, with no moment, which is doubtful in a compound without N, O, F or Cl: in our tests Ce was trivalent in all 30 such compounds that had a gap and a measured structure, though most of their formulas ask for that. So the real crystal, if it exists, may have moments on Ce, and then a narrower gap or none, whatever the method's usual error."]}, "run_times": {"relaxation_and_ground_state": ["The learned potential PET-MAD, first guess at the structure, which DFT may not use (12 atoms): 11 s on 4 vCPUs (AMD EPYC).", "Our DFT code, r²SCAN+rVV10 single point, 2 runs (12 atoms): 18 s (36 k-points) and 27 s (30 k-points, spin-polarised) on 4 vCPUs (Intel Xeon).", "Our DFT code, r²SCAN+rVV10 single point, 2 runs (12 atoms): 11 s (5×5×5 k-mesh) and 12 s (192 k-points) on 16 vCPUs (Intel Xeon).", "Our DFT code, r²SCAN+rVV10 relaxation (12 atoms, 63 k-points, 5 steps): 10 s on 16 vCPUs (Intel Xeon).", "Our DFT code, r²SCAN+rVV10 single point with band energies, 2 runs (12 atoms, 84 k-points): 13 s (bands at 15 k-points) and 20 s (bands at 130 k-points) on 16 vCPUs (Intel Xeon).", "Our DFT code, r²SCAN+rVV10+SOC single point with band energies (12 atoms, 36 k-points, bands at 12 k-points): 14 s on 16 vCPUs (Intel Xeon).", "Together these used 25 vCPU-minutes."]}}